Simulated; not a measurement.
{"formula": "ZnS", "space_group": "P6_3mc", "property": "surface energy and band edges", "of": {"face": "(2 1 -3 0)", "termination": "Zn3S3, with Zn4S4 at 0.42 Å beneath it as cut"}, "method": {"name": "r²SCAN on a slab", "program": "dft", "known_error": "In our r²SCAN tests on ten faces, ionisation energies were 0.8 eV too low on average and up to 1.7 (MgO and ZnO), and seven faces' affinities 0.4 eV off on average and up to 1.2; the surface energy is untested."}, "notes": ["The band edges are the crystal's own, and leave out the face's states in the gap.", "The cut breaks 10.2 Zn–S (2.33 to 2.34 Å) bonds per nm², for the two new faces together.", "The slab is bare and stoichiometric. A learned potential (PET-OMat) chose its cut and starting positions, from which r²SCAN relaxed it, with its middle held. A reconstruction may have been missed.", "The remaining notes are on the crystal's structure and ground state.", "The gap in r²SCAN is typically 20 to 30% too narrow, by our tests."], "caution": "Some of these results are doubtful; see the notes after them.", "structure": {"cell": {"a": 3.811, "c": 31.137}, "sites": [["Zn", "2a", 0, 0, 0], ["Zn", "2a", 0, 0, 0.2002], ["Zn", "2b", "1/3", "2/3", 0.1001], ["Zn", "2b", "1/3", "2/3", 0.4001], ["Zn", "2b", "1/3", "2/3", 0.8001], ["S", "2a", 0, 0, 0.0749], ["S", "2a", 0, 0, 0.2751], ["S", "2b", "1/3", "2/3", 0.1752], ["S", "2b", "1/3", "2/3", 0.475], ["S", "2b", "1/3", "2/3", 0.8751]], "relaxed_in": "r²SCAN", "starting_structure": "a measured one from the Crystallography Open Database", "slab": {"atoms": 280, "thickness_A": 17.5, "surface_cell": {"a": 10.08, "b": 31.14, "gamma": 90.0}}}, "values": {"surface_energy_J_per_m2": 0.65, "ionisation_energy_eV": 6.42, "electron_affinity_eV": 3.7, "gap_at_face_eV": 1.84, "filled_surface_states_above_valence_top_eV": 0.87, "tensile_surface_stress_averaged_over_directions_N_per_m": 0.1, "outer_atoms_move_out_from_slab_middle_A": {"Zn": {"least": -0.76, "greatest": -0.34}, "S": {"least": 0.1, "greatest": 0.2}}}, "measured": ["Measured on ZnS (cubic, F-43m): electron affinity 3.9 eV (298 K).", "Measured on ZnS (zincblende, F-43m): electron affinity 3.9 eV.", "Measured on ZnS (phase not stated): electron affinity 3.8 eV.", "Measured on ZnS (phase not stated): ionisation energy 7.5 eV.", "Measured on ZnS (phase not stated): ionisation energy 7.5 eV (photothreshold)."], "ground_state": {"method": "r²SCAN", "program": "dft", "energy_above_hull_meV_per_atom": 0, "magnetic_order": "none"}, "notes_on_the_results": {"notes": ["Relaxing moves Zn atoms by up to 1.0 Å, so the values are of a face that has rearranged, and may no longer end as it was cut.", "A calculation of the band edges in HSE06 failed.", "Another cut of this face gives 0.67 J/m²."]}, "run_times": {"this_property": ["The learned potential PET-OMat, first guess at the structure, which DFT may not use (20 atoms): 12 s on 4 vCPUs (AMD EPYC).", "The learned potential PET-OMat, screening and relaxations of candidate slabs, 6 runs: from 9 s (at most 128 atoms) to 3.4 min (at most 200 atoms, 6 faces) on 16 vCPUs (Intel Xeon), summing to 9.1 min.", "r²SCAN relaxation in a fixed cell, 8 runs (cell with vacuum): from 57 s (80 atoms, 5 k-points, 5 steps) to 6.8 min (280 atoms, 2 k-points, 6 steps) on 16 vCPUs (AMD EPYC), summing to 25 min.", "r²SCAN single point, 18 runs: from 12 s (20 atoms, 52 k-points) to 18 min (180 atoms, 18 k-points, cell with vacuum) on 16 vCPUs (AMD EPYC), summing to 66 min.", "r²SCAN single point, 3 runs (20 atoms): from 14 s (40 k-points) to 33 s (88 k-points) on 4 vCPUs (AMD EPYC), summing to 69 s.", "r²SCAN single point with band energies, 4 runs (cell with vacuum): from 4.6 min (120 atoms, 8 k-points, bands at 15 k-points) to 16 min (280 atoms, 2 k-points, bands at 9 k-points) on 16 vCPUs (AMD EPYC), summing to 43 min.", "r²SCAN single point with band energies (20 atoms, 36 k-points, bands at 1 k-point): 8 s on 4 vCPUs (AMD EPYC).", "HSE06 single point (20 atoms, 36 k-points): 25 s on 16 vCPUs (AMD EPYC).", "HSE06 single point, 2 runs (cell with vacuum): 31 min (80 atoms, 5 k-points) and 48 min (120 atoms, 2 k-points) on 32 vCPUs.", "HSE06 single point, out of memory, 2 runs (180 atoms, 2 k-points, cell with vacuum): 1.8 to 1.9 min each on 16 vCPUs (AMD EPYC).", "Together these used 82 vCPU-hours.", "These runs were for 6 cuts of its faces together."]}}